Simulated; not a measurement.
{"property": "adsorption energy", "adsorbate": "ZrCl4", "adsorbate_name": "zirconium tetrachloride", "adsorbate_formula": "Cl4Zr", "surface": "dried amorphous SiO₂, with strained, exposed Si and 1.4 free OH per nm²", "series": ["Adsorption of compounds of Zr on dried amorphous SiO₂, with strained, exposed Si and 1.4 free OH per nm², changing the ligands", "Adsorption of the compounds MCl4 on dried amorphous SiO₂, with strained, exposed Si and 1.4 free OH per nm², changing the central atom M", "Adsorption of ZrCl4 on amorphous SiO₂, changing how the surface is ended"], "definition": "The energy of the slab with one adsorbate, less those of the relaxed clean slab and the free adsorbate, so that a negative one means binding. It has no zero-point, thermal or spin–orbit term.", "method": "Plane-wave PAW DFT, with a dipole correction and Gaussian smearing of 0.01 eV, extrapolated to none. r²SCAN+rVV10 relaxed the slabs at a cutoff of 570 eV with the Γ point. rev-vdW-DF2, RPBE-D3, HSE06-D3 and ωB97M-V are self-consistent single points on those structures, at 510 eV (570 for ωB97M-V). D3 is the dftd3 library's, with zero damping for RPBE and Becke–Johnson damping for HSE06. The free adsorbate is in a box, at Γ. The DFT code's cutoffs are the middle of a smooth edge, and its single points have its search for lower electronic states. The slab's runs have no spin, and that with the adsorbate was tested for a magnetic state.", "slab": "The slab was cut from a glass that the learned potential PET-MAD-S 1.6 quenched from the melt, and that r²SCAN+rVV10 relaxed to zero stress. Its lower part is held, and the cut bonds there are capped with H or OH. That potential chose which silanols to condense, and annealed the top, and r²SCAN+rVV10 then chose among several forms. Its cell has 58 O, 29 Si and 8 H, and one adsorbate on one side, which is 0.69 per nm².", "search": "The learned potential PET-MAD with D3 and another learned potential proposed poses from 208 starts and 48 further moves. DFT took a few steps in 14 trials, and went on to relax 5. The search was for the whole molecule, and didn't look for its reactions, whose products may lie much lower. DFT also started from the structure that was found for HfCl4 on the same slab, with its metal replaced. Starts were put in contact, so a barrier may lie between the gas and a structure here.", "known_errors": "Against 14 measured energies of small molecules on hydroxylated silica, r²SCAN+rVV10 failed our check. It missed them by 0.51 eV on average (95% of their mean), mostly binding too strongly, and changes between like cases by 0.30 eV (326%). The other methods' errors in the energies were 83% in rev-vdW-DF2, 78% in RPBE-D3, 101% in HSE06-D3 and 93% in ωB97M-V. All but one of those cases set a powder against the best site of a small patch of glass, which has deep hollows and strained Si. They leave out additions across a Si–O bond, by a rule made after the first results. On quartz, the one crystal, r²SCAN+rVV10's error was 5%. None of those adsorbates had Cl or Zr. In 76 adsorptions of molecules on silicon and, less often, its oxide and nitride, mostly weak ones, the mean differences from our values corrected to CCSD(T) were 8% (0.05 eV) for r²SCAN+rVV10, 10% for rev-vdW-DF2, 12% for ωB97M-V, 15% for RPBE-D3 and 17% for HSE06-D3. In 70 random cases, two searches that were at least as thorough as this one differed by over 0.05 eV in five (by up to 1.2 eV, or about 50%), and in a sixth only one of them found a minimum with the molecule whole. So a lower structure is missed in a few per cent or more. In 25 cases, 1.3 to 2 times the area moved the energy by 0.02 eV on average (1%), and 0.19 at most. In 27 cases on nine crystalline faces, a slab half as thick again moved it by 0.01 eV on average (1%) and 0.08 at most, but on rutile TiO₂(110) the thickness moved it by up to 0.3 eV (12%). ", "notes": ["This is one patch of 1.5 nm² of one glass, whose sites differ from each other and from other patches'. It has strained small rings, and hollows about 5 Å deep. Its two silanols are a vicinal pair, with no hydrogen bond. One top Si is strongly flattened, and may be unusually reactive.", "The energies here count from a higher, metastable form."], "adsorption_energy_eV": {"r²SCAN+rVV10": -1.22, "rev-vdW-DF2": -1.01, "RPBE-D3": -0.96, "HSE06-D3": -1.36, "ωB97M-V": -1.3}, "lower_product_from_another_start": {"about": "So in r²SCAN+rVV10 the whole adsorbate is at best metastable. The barrier to this wasn't calculated and may be high, and other products may lie lower.", "binding": "It is split into Cl3Zr (bonded to the surface's O) and Cl (bonded to the surface's Si). Within the adsorbate 1 Zr–Cl bond opened. Within the slab 1 Si–O bond opened."}, "log10_of_the_desorption_rate_per_s": {"about": "Only an estimate, which takes the binding energy for the barrier. Its prefactor of 1e16 per second is assumed, and could be off by two or three powers of ten. Each 0.1 eV of error in the energy is about another, and r²SCAN+rVV10 mostly binds too strongly, so the true rate is probably higher, and may lie outside the range. A reaction may come first.", "150 °C": {"r²SCAN+rVV10": 1, "range_over_the_functionals": [0, 5]}, "300 °C": {"r²SCAN+rVV10": 5, "range_over_the_functionals": [4, 8]}}, "in_r²SCAN+rVV10": {"geometry": {"about": "A bond here is a distance within 0.4 Å of the sum of two covalent radii, or 0.3 Å with H.", "binding": "Its Zr is bonded to 1 O of the surface. It accepts 1 hydrogen bond.", "bonds_to_the_surface": {"adsorbate Zr (which had bonds to 4 Cl) to surface O (which had bonds to 1 H and 1 Si)": {"ang": [2.33], "bond_index_ICOBI": [0.29]}}, "hydrogen_bonds_ang": [{"surface O–H···Cl": 2.38}], "height_of_its_lowest_Cl_over_the_outermost_O_ang": -1.39, "its_most_changed_bonds_free_and_adsorbed_ang": {"Zr–Cl": [[2.323, 2.38], [2.323, 2.375], [2.323, 2.352], [2.324, 2.33]]}, "largest_move_in_the_slab_but_for_H_ang": {"O": 0.13}, "shortest_distance_to_its_periodic_images_ang": 8.44}, "parts_of_the_energy_eV": {"straining_the_slab": 0.14, "straining_the_adsorbate": 0.38, "joining_the_two_in_those_shapes": -1.74}, "rVV10's_term_within_the_whole_eV": -0.44, "bader_charges_e": {"net_on_the_adsorbate's_atoms": -0.01, "at_its_closest_bonds_before_and_after": {"adsorbate Zr (which had bonds to 4 Cl)": [2.35, 2.42], "surface O (which had bonds to 1 H and 1 Si)": [-1.43, -1.45]}}, "dipole_of_the_free_adsorbate_debye": 0.01, "shift_of_the_vacuum_level_on_adsorption_eV": 0.21, "vibrations": {"about": "Harmonic and unscaled. The slab is fixed but for atoms bonded to the adsorbate (unless 6.5 or more times as heavy as their partner), so some modes are partly the slab's. The zero-point change is with all of it fixed. The adsorbed list has only modes with over 12% of their kinetic energy on the adsorbate, so it may lack the Zr–O stretching against the surface, in which mostly the slab's lighter atom moves. Modes against the surface are rough, and those under 100 cm⁻¹ aren't listed.", "free_per_cm": [425, 423, 422, 373, 105, 104, 104], "adsorbed_per_cm": [412, 397, 361, 347, 154, 135, 123, 120], "change_of_zero_point_energy_on_adsorption_eV": 0.02}, "other_relaxed_structures": [{"binding": "Its Zr is bonded to 1 O of the surface.", "closest_bonds": ["adsorbate Zr (which had bonds to 4 Cl) to surface O (which had bonds to 1 H and 1 Si), 2.35 Å"], "energy_from_the_same_zero_eV": -1.08}], "structure": {"about": "In Å, from the slab's nearest atom, with z along the outward normal.", "cell_ang": [[12.048, 0.0, 0.0], [-0.184, 12.041, 0.0], [0.0, 0.0, 31.0]], "adsorbate": ["Zr -2.16 -0.32 0.80", "Cl -1.82 2.02 1.07", "Cl -4.43 -0.23 1.50", "Cl -2.50 -1.43 -1.24", "Cl -1.30 -1.71 2.46"], "nearest_atoms_of_the_slab": ["O 0.00 0.00 0.00", "H -6.42 -1.27 0.70", "H 0.24 0.93 0.11", "O -2.42 4.60 -0.74", "O -7.28 -1.42 0.29", "O -3.17 0.53 -3.93", "O 0.62 -2.44 -0.33", "O -5.49 -1.97 -2.92", "O -0.03 -3.63 -2.40", "O -7.17 1.20 -0.22", "O 0.81 -0.70 -2.46", "O -5.32 0.70 -1.89", "O -4.79 2.96 -0.72", "Si 1.05 -0.96 -0.87", "O -0.81 1.27 -3.07", "Si -3.65 3.84 -1.57", "Si 0.28 -3.97 -0.85", "Si -6.06 1.98 -1.17", "O -2.94 2.79 -2.57"]}}, "orbital_levels_from_the_vacuum_eV": {"about": "A thin slab's edges differ from a thick crystal's, and may be those of either face. An empty level within 1.2 eV of the vacuum is left out.", "r²SCAN+rVV10": {"clean_slab_over_the_whole_zone": {"highest_filled": -8.0, "lowest_empty": -2.19}, "free_adsorbate": {"highest_filled": -8.67, "lowest_empty": -3.37}, "with_the_adsorbate_on_the_mesh": {"highest_filled": -8.19, "lowest_empty": -3.56, "shares_of_those_on_the_adsorbate": [0.01, 0.93]}}, "HSE06": {"clean_slab_over_the_whole_zone": {"highest_filled": -8.93, "lowest_empty": -2.01}, "free_adsorbate": {"highest_filled": -9.3, "lowest_empty": -3.11}, "with_the_adsorbate_on_the_mesh": {"highest_filled": -8.99, "lowest_empty": -3.23, "shares_of_those_on_the_adsorbate": [0.93, 0.92]}}}, "runs_below": "They are those on the slab with its adsorbate, and any that ran out of memory. The references' had like inputs, and are left out with their warnings. The first steps were stopped after six on purpose, which the DFT code can call a failure.", "run_times": ["relaxations with a learned potential, and not DFT (100 atoms): 32 s on one shared H100.", "search for poses with the learned potential PET-MAD-S 1.6.0 and D3 (100 atoms): 830 s on 16 vCPUs (Intel Xeon).", "r²SCAN+rVV10 first steps from several poses in the DFT code, 4 runs (100 atoms): 127 to 354 s each on 8 vCPUs (AMD EPYC).", "r²SCAN+rVV10 relaxation, 4 runs (100 atoms): 37 to 256 s each on 8 vCPUs (AMD EPYC, Intel Xeon).", "r²SCAN+rVV10 forces at displaced structures, for vibrations, in the DFT code (100 atoms): 830 s on 8 vCPUs (AMD EPYC).", "r²SCAN+rVV10 single point, 3 runs (100 atoms): 153 to 348 s each on 8 vCPUs (AMD EPYC, Intel Xeon).", "rev-vdW-DF2 and RPBE single points, 2 runs (100 atoms): 42 to 48 s each on 8 vCPUs (AMD EPYC, Intel Xeon).", "HSE06 single point (100 atoms): 328 s on 8 vCPUs (Intel Xeon).", "run in the DFT code that needed more memory: 559 s on 8 vCPUs (Intel Xeon).", "ωB97M-V single point (100 atoms): 329 s on 16 vCPUs (AMD EPYC).", "HSE06 single point (100 atoms): 14 s on one H200.", "ωB97M-V single point (100 atoms): 25 s on one H200."]}